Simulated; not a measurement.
{"formula": "CsOH", "space_group": "Pnma", "property": "point defect", "of": {"defect": "Cs vacancy"}, "method": {"name": "HSE06 supercell at one k-point, with the atoms held where r²SCAN left them after a search in PBEsol, and corrected for its size", "program": "VASP 6.6.1, with our DFT code for the band gap and the permittivities, and pydefect 0.10.1 for the correction", "known_error": "This sort of defect wasn't checked systematically, but donors' levels deeper than 0.1 eV were 0.3 eV from measured ones on average, and anion vacancies' 0.5 eV; it binds localised holes less deeply than our study in r²SCAN, by up to 2 eV in the widest gaps."}, "notes": ["Charges from +1 to −1 were calculated, in a supercell of 60 atoms whose images lie 9.8 Å apart. There, at one mean-value k-point, away from Γ, VASP relaxed five defect structures with PBEsol, and then, with r²SCAN, the best at each charge that the defect held. A relaxation stops, often at its first step in the second functional, once it is predicted to gain under 4 meV more in the first or 8 meV in the second, and that gain is counted. One that runs out of steps may have up to 50 meV left. The size correction (after Kumagai and Oba) uses a static permittivity of 10.5 to 12.3 by axis.", "The remaining notes are on the crystal's structure and ground state.", "The gap in r²SCAN is typically 20 to 30% too narrow, by our tests."], "caution": "Some of these results are doubtful; see the notes after them.", "values": {"host_band_gap_eV": 5.43, "stable_charges": [0, -1], "further_charges_may_be_stable": true, "transition_levels": [{"charges": "0/-1", "above_valence_band_eV": 0.88, "below_conduction_band_eV": 4.54}]}, "structure": {"cell": {"a": 4.502, "b": 4.332, "c": 11.414}, "sites": [["Cs", "4c", 0.2466, 0.25, 0.1117], ["O", "4c", 0.222, 0.25, 0.844], ["H", "4c", 0.377, 0.25, 0.7849]], "relaxed_in": "r²SCAN", "starting_structure": "a calculated one from the Materials Cloud three-dimensional crystals database, as copied in the data set Massive Atomic Diversity"}, "ground_state": {"method": "r²SCAN", "program": "our DFT code", "energy_above_hull_meV_per_atom": 0, "magnetic_order": "none"}, "notes_on_the_results": {"notes": ["VASP then ran HSE06 on two of the defect's structures and on the perfect cell, with the atoms held. Those are the states that were stable in r²SCAN or might become so, and the hybrid hasn't tested any other charge. The valence-band top is the perfect cell's highest level, moved by r²SCAN's step from its k-point to the true top, and the gap of 5.4 eV is HSE06's by our DFT code.", "As the Fermi level rises through the gap, the defect's charge goes from 0 to −1. (0/−1) lies 0.88 eV above the valence-band top and 4.54 eV below the conduction-band bottom. No positive state was found to be stable in the gap (but no starting structure put a second hole into the first one's distortion).", "Counting from the valence-band top, the study from r²SCAN's energies, in the same gap, has (0/−1) at 1.54 eV. That study's energy at a charge of 0 isn't plain r²SCAN's, whose self-interaction tends to spread a carrier. The trapped hole's energy is taken from its orbital, as calculated in the same structure without that carrier.", "At a charge of −1, its 4 nearest H (at first 2.99 Å away) move by under 0.05 Å on average, and its 7 nearest O (at first 3.06 to 3.43 Å away) move by 0.1 to 0.3 Å outwards. At a charge of 0, with one unpaired electron and 94% of the atoms' spin on one O, its 4 nearest H (at first 2.99 Å away) move by under 0.05 Å on average, and its 7 nearest O (at first 3.06 to 3.43 Å away) move by 0.1 to 0.3 Å outwards.", "At a charge of 0, HSE06 leaves a force of 1.2 eV/Å, net of any in the perfect cell, on an atom, so that state might gain up to some tenths of an eV by relaxing. With self-interaction taken out, the study in r²SCAN traps a hole 1.54 eV from the valence-band top, at a charge of 0. Methods can differ by half an eV or more on such a carrier, even on one structure.", "HSE06 often makes so wide a gap too narrow, by a few tenths of an eV or, in the widest, by over 2 eV, so levels may lie further from one edge or both than is given, and one just inside the true gap may be missed."]}, "run_times": {"this_property": ["Our DFT code, r²SCAN single point (12 atoms, 48 k-points): 8 s on 4 vCPUs (Intel Xeon).", "Our DFT code, HSE06 single point with band energies (12 atoms, 24 k-points, bands at 1 k-point): 27 s on 16 vCPUs (AMD EPYC).", "Our DFT code, r²SCAN single point with band energies (12 atoms, 96 k-points, bands at 4 k-points): 14 s on 4 vCPUs (Intel Xeon).", "Our DFT code, r²SCAN DFPT Γ-point phonons, permittivity and Born charges with their ground state (12 atoms, 48 k-points, further k-points of its own for the field's response): 19 s on 16 vCPUs (AMD EPYC).", "pydefect, finite-size charge corrections, 12 runs: 2 to 4 s each on 4 vCPUs, summing to 35 s.", "Its runs, timed or not, include those on the perfect crystal, and the semilocal search for the defect's structures."]}}